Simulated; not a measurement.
{"material": "amorphous Si₇₆Al₁₆B₈ oxide", "family": "silicate glasses and oxynitrides", "design": {"base": "Si", "second": "Al", "second_percent": 16, "third": "B", "third_percent": 8, "fourth": null, "fourth_percent": 0, "nitrogen": 0}, "nominal_atomic_percent": {"Al": 5.56, "B": 2.78, "O": 65.28, "Si": 26.39}, "method": "One cell of this glass, which learned potentials quenched from the melt and DFT then relaxed. One cell's values scatter about the glass's. Springs kept the hot anions from pairing. So fast a quench leaves more disorder than a real glass has, and the composition may really crystallise or unmix. VASP then calculated the cells in r²SCAN+rVV10 at one k-point, without spin. A cell counts as relaxed if no force is over 0.15 eV/Å. A learned potential proposes how the ions follow a strain or a field, and directions in which it slides are pinned. That can leave one cell's modulus a fifth too high. The moduli are Voigt's averages, an upper bound. Neighbours are counted within 1.32 times the cation's usual distance to its three nearest anions, and their means are over the cations. The mean bond length averages each kind of bond's median. The formation energy is from the elements' crystals and molecules, whose runs had their own cutoff and k-meshes, with no correction. The electrons' responses are plain r²SCAN's. The spectrum is of independent electrons on a finer mesh, with the empty bands raised by HSE06's shift. Tauc's line is fitted where α is 30,000 to 200,000 per cm, and no gap is given where it ends well below the cells' lowest transitions. The index is at 633 nm, from ε∞ in a finite field, with that spectrum's dispersion.", "check_against_measurements": {"summary": "Against measurements on dense films and bulk glasses of oxides and oxynitrides, this method's mean error, and its root-mean-square error in a change, were: density 1% low and 5% (45 cases); Young's modulus 18% low and 21% (29 cases); index 1% high and 3% (34 cases); dielectric constant κ 3% low and 37% (76 cases); Tauc gap 13% low and 23% (31 cases, and 1 with no value). Over amorphous materials of all sorts, they were 1% high and 2% for 50 bond lengths, and 1% high and 13% for 53 coordination numbers. No formation energy or thermal conductivity was compared.", "properties": {"density": {"bar": "met", "least_change_taken_as_resolved": "12%"}, "Young's modulus": {"bar": "missed, with an error in a change of 21% (23% among films), against a bar of 11% and 64% for predicting no change", "least_change_taken_as_resolved": "26%"}, "refractive index": {"bar": "missed, with an error in a change of 4.1% among films, against a bar of 3.5% and 19% for predicting no change", "least_change_taken_as_resolved": "7%"}, "dielectric constant κ": {"bar": "missed, with an error in a change of 37% (45% among films), against a bar of 15% and 90% for predicting no change", "least_change_taken_as_resolved": "57%"}, "Tauc gap": {"bar": "missed, with an error in a change of 23%, against a bar of 9% and 39% for predicting no change", "least_change_taken_as_resolved": "26%"}, "mean bond length": {"bar": "missed, with an error in a change of 2.7% among films, against a bar of 2% and 22% for predicting no change", "least_change_taken_as_resolved": "4%"}, "mean coordination number": {"bar": "missed, with an error in a change of 13% (15% among films), against a bar of 10% and 69% for predicting no change", "least_change_taken_as_resolved": "17%"}}}, "atoms_in_the_cell": {"Al": 6, "B": 2, "O": 64, "Si": 26}, "density_g_per_cm3": 2.228, "youngs_modulus_gpa": 52.562, "mean_coordination": 3.941, "mean_bond_length_angstrom": 1.632, "formation_energy_ev_per_atom": -2.93, "static_dielectric_constant": 4.479, "refractive_index": 1.475, "tauc_gap_ev": 7.028, "bulk_modulus_gpa": 32.983, "shear_modulus_gpa": 21.29, "electronic_dielectric_constant": 2.152, "hse06_gap_between_levels_at_gamma_ev": 6.257, "failures": [], "structure_from_the_learned_potential": {"cubic_cell_side_angstrom": 11.363, "positions_angstrom": {"Al": [[2.788, 8.901, 0.427], [5.902, 8.542, 8.169], [7.972, 6.682, 7.881], [6.501, 2.476, 4.62], [5.502, 3.619, 9.282], [7.165, 7.52, 3.5]], "B": [[0.247, 3.252, 9.72], [5.682, 0.075, 5.717]], "O": [[10.92, 11.342, 4.173], [4.444, 4.989, 9.554], [8.514, 9.23, 11.312], [1.174, 6.873, 9.421], [11.089, 8.908, 10.294], [0.519, 5.215, 3.356], [8.496, 5.857, 6.388], [7.379, 3.767, 5.252], [7.054, 8.314, 1.802], [9.181, 9.82, 6.44], [6.109, 6.828, 8.712], [1.496, 7.752, 0.465], [7.237, 1.352, 3.555], [2.082, 9.343, 9.37], [5.005, 3.032, 3.968], [3.281, 0.924, 6.884], [0.212, 2.39, 8.661], [2.142, 4.056, 1.635], [7.279, 11.026, 1.53], [6.73, 10.689, 6.082], [0.656, 11.354, 10.493], [10.445, 6.521, 11.066], [2.549, 10.56, 0.689], [6.55, 9.375, 9.53], [7.169, 8.217, 6.949], [10.779, 4.315, 9.783], [7.772, 2.281, 1.073], [3.785, 7.959, 4.903], [7.548, 8.865, 4.444], [4.339, 8.644, 1.099], [2.431, 9.909, 5.952], [4.577, 9.09, 7.247], [2.619, 4.062, 4.266], [6.8, 3.874, 8.077], [1.13, 3.087, 10.736], [7.789, 6.026, 3.852], [8.682, 5.321, 9.031], [0.208, 2.556, 3.748], [9.628, 4.318, 4.172], [8.885, 10.429, 9.057], [5.409, 7.105, 2.919], [4.045, 3.456, 6.402], [4.739, 2.208, 8.625], [2.007, 0.76, 4.594], [8.683, 7.815, 9.037], [9.594, 0.858, 7.459], [8.499, 2.769, 9.789], [5.744, 1.456, 6.108], [10.929, 3.591, 1.606], [0.168, 10.617, 1.674], [4.565, 11.051, 5.029], [3.795, 7.541, 9.736], [9.474, 3.356, 7.366], [5.669, 6.671, 0.047], [2.509, 7.604, 7.279], [9.31, 9.656, 2.492], [2.949, 6.285, 2.943], [8.654, 4.638, 0.169], [1.337, 1.518, 1.299], [6.246, 3.577, 10.841], [11.31, 10.332, 8.071], [4.66, 5.524, 4.88], [9.494, 0.865, 2.232], [0.146, 1.834, 6.148]], "Si": [[0.457, 1.271, 4.667], [10.339, 10.942, 2.698], [7.699, 9.383, 5.935], [8.332, 3.73, 8.458], [1.008, 3.076, 0.983], [8.34, 5.015, 4.994], [8.083, 9.637, 1.415], [3.357, 8.633, 6.328], [3.029, 0.001, 5.579], [10.867, 3.933, 3.244], [7.886, 1.084, 2.126], [10.559, 2.14, 7.413], [4.129, 6.716, 3.956], [1.196, 0.035, 0.69], [8.149, 9.16, 9.73], [9.739, 10.657, 7.726], [0.578, 10.055, 9.531], [0.346, 7.469, 10.721], [5.545, 7.673, 1.3], [4.426, 2.049, 7.098], [2.06, 4.91, 3.01], [7.758, 3.283, 11.187], [4.109, 3.974, 4.87], [2.399, 7.778, 8.88], [9.657, 5.261, 10.427], [5.022, 6.41, 9.884]]}}, "structure_relaxed_by_dft": {"cubic_cell_side_angstrom": 11.303, "positions_angstrom": {"Al": [[2.781, 8.848, 0.492], [5.856, 8.514, 8.155], [7.909, 6.657, 7.844], [6.45, 2.443, 4.624], [5.426, 3.573, 9.259], [7.163, 7.443, 3.455]], "B": [[0.233, 3.251, 9.657], [5.658, 0.069, 5.683]], "O": [[10.878, 11.29, 4.161], [4.374, 4.951, 9.486], [8.531, 9.21, 11.255], [1.164, 6.835, 9.376], [11.036, 8.886, 10.214], [0.5, 5.222, 3.319], [8.44, 5.842, 6.355], [7.327, 3.74, 5.24], [7.052, 8.239, 1.771], [9.154, 9.741, 6.37], [6.076, 6.783, 8.657], [1.48, 7.719, 0.485], [7.204, 1.306, 3.588], [2.076, 9.306, 9.255], [4.951, 2.978, 3.972], [3.252, 0.876, 6.85], [0.178, 2.377, 8.609], [2.148, 4.07, 1.615], [7.231, 10.942, 1.543], [6.713, 10.639, 6.049], [0.667, 0.022, 10.416], [10.367, 6.508, 11.024], [2.565, 10.511, 0.673], [6.521, 9.314, 9.525], [7.118, 8.185, 6.929], [10.691, 4.306, 9.74], [7.693, 2.264, 1.105], [3.847, 7.934, 4.877], [7.491, 8.786, 4.411], [4.335, 8.586, 1.133], [2.401, 9.837, 5.876], [4.543, 9.081, 7.23], [2.582, 4.062, 4.262], [6.711, 3.82, 8.044], [1.141, 3.105, 10.654], [7.809, 5.955, 3.786], [8.581, 5.293, 9.002], [0.241, 2.55, 3.668], [9.597, 4.245, 4.189], [8.83, 10.396, 8.975], [5.422, 7.019, 2.895], [3.987, 3.424, 6.406], [4.672, 2.148, 8.63], [2.025, 0.781, 4.534], [8.657, 7.775, 8.991], [9.526, 0.865, 7.342], [8.419, 2.749, 9.764], [5.699, 1.444, 6.106], [10.866, 3.6, 1.56], [0.187, 10.568, 1.654], [4.554, 10.982, 4.978], [3.782, 7.512, 9.681], [9.39, 3.357, 7.327], [5.645, 6.607, 0.036], [2.516, 7.531, 7.219], [9.284, 9.583, 2.504], [2.947, 6.278, 2.939], [8.579, 4.625, 0.204], [1.348, 1.533, 1.282], [6.17, 3.572, 10.818], [11.259, 10.311, 7.989], [4.654, 5.476, 4.877], [9.442, 0.85, 2.215], [0.16, 1.883, 6.088]], "Si": [[0.476, 1.29, 4.621], [10.306, 10.877, 2.688], [7.66, 9.322, 5.893], [8.247, 3.704, 8.425], [1.022, 3.085, 0.959], [8.309, 4.97, 4.977], [8.067, 9.574, 1.415], [3.351, 8.588, 6.288], [3.016, 11.289, 5.519], [10.809, 3.922, 3.203], [7.831, 1.059, 2.143], [10.487, 2.152, 7.342], [4.146, 6.672, 3.945], [1.214, 0.053, 0.668], [8.129, 9.123, 9.683], [9.689, 10.609, 7.643], [0.592, 10.03, 9.449], [0.333, 7.447, 10.669], [5.539, 7.605, 1.289], [4.378, 2.013, 7.094], [2.047, 4.913, 2.997], [7.682, 3.271, 11.165], [4.067, 3.938, 4.872], [2.387, 7.737, 8.819], [9.575, 5.249, 10.389], [4.983, 6.36, 9.82]]}}, "run_times": ["melt and quench on the learned potential PET-MAD-S 1.6 (with VASP's single points, to correct its pressure), 6 runs (98 atoms): 6,218 to 6,600 s each on 4 vCPUs (AMD EPYC).", "r²SCAN+rVV10 relaxation in VASP, 6 runs (98 atoms): 244 to 621 s each on 16 vCPUs (AMD EPYC, Intel Xeon).", "r²SCAN response to a field in VASP, 4 runs (98 atoms): 1,003 to 1,718 s each on 16 vCPUs (AMD EPYC).", "r²SCAN response to a field in VASP (again, by damped steps, as the Born charges had missed their sum rule), 4 runs (98 atoms): 1,315 to 2,309 s each on 16 vCPUs (AMD EPYC).", "r²SCAN+rVV10 force constants in VASP, 4 runs (98 atoms): 610 to 1,010 s each on 16 vCPUs (AMD EPYC).", "r²SCAN+rVV10 elastic constants in VASP, 6 runs (98 atoms): 589 to 1,717 s each on 16 vCPUs (AMD EPYC, Intel Xeon).", "HSE06 levels in VASP, 4 runs (98 atoms): 133 to 169 s each on 16 vCPUs (AMD EPYC, Intel Xeon).", "r²SCAN optical spectrum in VASP, 4 runs (98 atoms): 427 to 1,000 s each on 16 vCPUs (AMD EPYC)."]}